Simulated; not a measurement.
{"formula": "Ni4InSb12", "space_group": "Im-3", "property": "plasma frequency and Fermi velocity", "method": {"name": "r²SCAN", "program": "The DFT code and BoltzTraP2 26.3.1", "known_error": "In our tests on 28 metals, its plasma frequencies missed the measured ones by 13% in the median and were mostly too high, most of all in the magnets Fe and FeSn, at 1.7 and 2.6 times the measured."}, "notes": ["BoltzTraP2 interpolated the bands from 533 irreducible k-points. The sums over the Fermi surface are at 300 K, without spin–orbit coupling. The plasma frequency is Drude's, unscreened. All electrons are taken to have one mean free path λ, which isn't calculated. Correlations that make electrons heavier are left out."], "values": {"plasma_frequency_eV": 3.81, "rms_fermi_velocity_1e5_m_per_s": 4.65, "resistivity_times_mean_free_path_1e-16_ohm_m2": 17.0}, "structure": {"cell": {"a": 9.254}, "sites": [["Ni", "8c", 0.25, 0.25, 0.25], ["In", "2a", 0, 0, 0], ["Sb", "24g", 0, 0.1591, 0.3375]], "relaxed_in": "r²SCAN", "starting_structure": "a calculated one from the Alexandria database"}, "ground_state": {"method": "r²SCAN", "program": "dft", "energy_above_hull_meV_per_atom": 62, "magnetic_order": "none"}, "notes_on_the_results": {"notes": ["On their own k-mesh, these sums have 0.60 states per eV and atom at the Fermi level."]}, "run_times": {"this_property": ["r²SCAN single point with band energies (17 atoms, 5×5×5 k-mesh, bands at 18 k-points): 33 s on 4 vCPUs (Intel Xeon).", "r²SCAN single point with band energies, 8 runs (17 atoms, 5×5×5 k-mesh): from 11 s (bands at 83 k-points) to 1.7 min (bands at 533 k-points) on 16 vCPUs, summing to 5.5 min.", "BoltzTraP2, band interpolation and Boltzmann transport, 5 runs (17 atoms, 9 bands): from 4 s (35 irreducible k-points) to 11 s (213 irreducible k-points) on 4 vCPUs (Intel Xeon), summing to 34 s.", "Together these used 93 vCPU-minutes."]}}